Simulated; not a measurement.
{"formula": "C6H18I6N2Pb", "space_group": "P2_1/c", "property": "electric field gradients and quadrupole couplings", "method": {"name": "r²SCAN+rVV10", "program": "dft", "known_error": "In our tests on 74 crystals, 83 quadrupole couplings of various elements lay typically 10% from the measured ones, and within 25% four times in five, though small ones can be far off."}, "notes": ["The gradients are for atoms at rest. Vzz is the tensor's principal value of largest size. A coupling is the size of eQVzz/h, for the isotope's tabulated quadrupole moment Q (Stone, IAEA, INDC(NDS)-0833, 2021). A site's number counts its element's sites in the structure's order.", "Spin–orbit coupling is left out, which can move the gradients at and beside Pb and I. In our tests it moved some heavy elements' by next to nothing, and Bi's in Bi₂Se₃ by over half.", "We haven't compared a gradient at Pb with measurement, so the known error doesn't cover it.", "Our tests had no ²H, and no ¹⁴N in a molecule. Where water or a CH₃, NH₃ or NH₄ group turns, a measured coupling is an average, and can be far smaller.", "The remaining notes are on the crystal's structure and ground state.", "Without spin–orbit coupling, the gap in r²SCAN+rVV10 of a halide of Tl or Pb is typically about 10% too narrow.", "With spin–orbit coupling a gap in r²SCAN+rVV10 is usually too narrow, so it needn't be nearer the real one than the gap without."], "caution": "The crystal's structure or ground state is in some doubt; see the notes after the results.", "structure": {"cell": {"a": 13.885, "b": 8.977, "c": 8.468, "beta": 98.3}, "sites": [["N", "4e", 0.1883, 0.047, 0.6083], ["H", "4e", 0.1341, 0.5173, 0.0467], ["H", "4e", 0.1757, 0.1574, 0.5776], ["H", "4e", 0.1854, 0.0388, 0.7294], ["H", "4e", 0.2459, 0.7289, 0.0508], ["H", "4e", 0.2862, 0.0206, 0.4446], ["H", "4e", 0.3019, 0.6782, 0.2426], ["H", "4e", 0.3394, 0.0756, 0.6385], ["H", "4e", 0.4051, 0.6621, 0.5797], ["H", "4e", 0.4092, 0.6838, 0.9487], ["Pb", "2a", 0, 0, 0], ["C", "4e", 0.286, 0.0013, 0.5719], ["C", "4e", 0.3045, 0.6608, 0.1152], ["C", "4e", 0.3987, 0.7176, 0.0685], ["I", "4e", 0.0451, 0.6977, 0.8176], ["I", "4e", 0.2269, 0.0748, 0.0314], ["I", "4e", 0.472, 0.1355, 0.2815]], "relaxed_in": "r²SCAN+rVV10", "starting_structure": "a measured one from the Crystallography Open Database"}, "values": {"sites": {"N": {"Vzz_1e21_V_per_m2": 1.34, "asymmetry": 0.36, "isotope": "14N", "quadrupole_coupling_size_MHz": 0.661, "highest_NQR_line_MHz": 0.555}, "H1": {"Vzz_1e21_V_per_m2": 2.97, "asymmetry": 0.02, "isotope": "2H", "quadrupole_coupling_size_MHz": 0.205, "highest_NQR_line_MHz": 0.155}, "H2": {"Vzz_1e21_V_per_m2": 2.81, "asymmetry": 0.01, "isotope": "2H", "quadrupole_coupling_size_MHz": 0.194, "highest_NQR_line_MHz": 0.146}, "H3": {"Vzz_1e21_V_per_m2": 2.8, "asymmetry": 0.02, "isotope": "2H", "quadrupole_coupling_size_MHz": 0.194, "highest_NQR_line_MHz": 0.146}, "H4": {"Vzz_1e21_V_per_m2": 2.61, "asymmetry": 0.04, "isotope": "2H", "quadrupole_coupling_size_MHz": 0.18, "highest_NQR_line_MHz": 0.137}, "H5": {"Vzz_1e21_V_per_m2": 2.64, "asymmetry": 0.08, "isotope": "2H", "quadrupole_coupling_size_MHz": 0.183, "highest_NQR_line_MHz": 0.141}, "H6": {"Vzz_1e21_V_per_m2": 2.7, "asymmetry": 0.05, "isotope": "2H", "quadrupole_coupling_size_MHz": 0.187, "highest_NQR_line_MHz": 0.142}, "H7": {"Vzz_1e21_V_per_m2": 2.62, "asymmetry": 0.08, "isotope": "2H", "quadrupole_coupling_size_MHz": 0.181, "highest_NQR_line_MHz": 0.139}, "H8": {"Vzz_1e21_V_per_m2": 2.77, "asymmetry": 0.02, "isotope": "2H", "quadrupole_coupling_size_MHz": 0.192, "highest_NQR_line_MHz": 0.145}, "H9": {"Vzz_1e21_V_per_m2": 2.76, "asymmetry": 0.03, "isotope": "2H", "quadrupole_coupling_size_MHz": 0.191, "highest_NQR_line_MHz": 0.144}, "Pb": {"Vzz_1e21_V_per_m2": -11.8, "asymmetry": 0.48}, "C1": {"Vzz_1e21_V_per_m2": 4.13, "asymmetry": 0.18}, "C2": {"Vzz_1e21_V_per_m2": -0.82, "asymmetry": 0.72}, "C3": {"Vzz_1e21_V_per_m2": 3.81, "asymmetry": 0.26}, "I1": {"Vzz_1e21_V_per_m2": 26.9, "asymmetry": 0.39, "Vzz_axis": "at 87° to the line to its nearest atom, an H", "isotope": "127I", "quadrupole_coupling_size_MHz": 448, "highest_NQR_line_MHz": 131}, "I2": {"Vzz_1e21_V_per_m2": 15.7, "asymmetry": 0.4, "Vzz_axis": "at 81° to the line to its nearest atom, an H", "isotope": "127I", "quadrupole_coupling_size_MHz": 261, "highest_NQR_line_MHz": 76.0}, "I3": {"Vzz_1e21_V_per_m2": 103, "asymmetry": 0.01, "Vzz_axis": "towards a neighbouring C", "isotope": "127I", "quadrupole_coupling_size_MHz": 1711, "highest_NQR_line_MHz": 513}}}, "ground_state": {"method": "r²SCAN+rVV10", "program": "dft", "energy_above_hull_meV_per_atom": 65, "magnetic_order": "none"}, "notes_on_the_results": {"notes": ["By Löwdin's projections, I1's p orbital along the axis of Vzz holds 1.64 electrons, and the two across it 1.91 each on average; I2's p orbital along the axis of Vzz holds 1.74 electrons, and the two across it 1.89 each on average; I3's p orbital along the axis of Vzz holds 1.15 electrons, and the two across it 1.96 each on average. These counts move charge from anions to cations, so they compare only between sites with like neighbours, and to about 0.03 electron. In our tests such counts followed large changes of a gradient, but not always those of about 10%.", "The remaining notes are on the crystal's structure and ground state.", "The ground state's band edges weren't searched for again with spin–orbit coupling, so its gap with that may be too wide."]}, "run_times": {"this_property": ["r²SCAN+rVV10 single point with electric field gradients (66 atoms, 48 k-points): 44 s on 16 vCPUs (AMD EPYC).", "r²SCAN+rVV10 single point (66 atoms, 48 k-points): 64 s on 16 vCPUs (AMD EPYC).", "Together these used 29 vCPU-minutes."]}}